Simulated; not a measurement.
{"formula": "CuMnTe3", "space_group": "P-1", "property": "relaxed structure and formation energy", "method": {"name": "r²SCAN", "program": "dft", "known_error": "On magnetic metals in our tests, it missed measured formation enthalpies by 0.08 eV per atom and volumes by 2% on average. Its competing phases and elements may have used any of our builds. Put on one zero, their energies agreed within 0.13 meV per atom in nine of ten, but about one magnetic run in fifty ended in another state."}, "notes": ["A learned potential took the relaxation's first steps, and DFT finished it. No distortion of lower symmetry was looked for, except any that an order of spins or orbitals brings, so the crystal may be unstable against one.", "The values with spin–orbit coupling rest on a further run, with no atom moved and the spins started along c. All the others leave it out.", "The hull is built from a list of measured and predicted phases of these elements, in the same method. Most of those were relaxed by a learned potential and then loosely by DFT, which in a few left the potential's cell as it was.", "In our tests the cohesive energies of 22 transition metals missed by 0.4 eV per atom on average, and a compound carries its elements' errors in proportion.", "The states at the Fermi level are averaged over about 0.1 eV.", "A label such as Te1 counts that element's sites, in the structure's order.", "The formation energy is relative to fcc Cu, antiferromagnetic δ-Mn (lower in r²SCAN than its usual form) and trigonal Te.", "Our list of phases has no other structure of this formula, so none was compared.", "r²SCAN can give a metal moments that are too large, or that the real one lacks, and can choose the wrong order."], "structure": {"cell": {"a": 6.75, "b": 6.888, "c": 6.89, "alpha": 63, "beta": 89.13, "gamma": 64.06}, "sites": [["Cu", "2i", 0.0951, 0.2694, 0.4145], ["Mn", "2i", 0.3296, 0.8245, 0.0109], ["Te", "2i", 0.0686, 0.9882, 0.267], ["Te", "2i", 0.2698, 0.2909, 0.7599], ["Te", "2i", 0.4147, 0.3509, 0.2451]], "relaxed_in": "r²SCAN", "before_relaxation": {"source": "a calculated one from the Alexandria database", "space_group": "R-3", "cell": {"a": 6.916, "c": 17.418}, "sites": [["Cu", "6c", 0, 0, 0.1489], ["Mn", "6c", 0, 0, 0.3359], ["Te", "18f", 0.0058, 0.3512, 0.9169]]}}, "values": {"formation_energy_eV_per_atom": -0.181, "energy_above_hull_meV_per_atom": 104, "cohesive_energy_eV_per_atom": 2.97, "band_gap_eV": 0.0, "states_at_fermi_level_per_eV_per_atom": 0.55, "unenhanced_sommerfeld_coefficient_mJ_per_K2_per_mol_of_atoms": 1.29, "density_g_per_cm3": 6.66, "volume_Å3_per_atom": 24.99, "magnetic_order": "ferromagnetic", "kind_of_order_is_decided_in_this_method": true, "net_moment_μB_per_formula_unit": 3.03, "formation_energy_with_spin_orbit_eV_per_atom": -0.182, "band_gap_with_spin_orbit_eV": 0.0, "states_at_fermi_level_with_spin_orbit_per_eV_per_atom": 0.54, "dimensions_of_bonding": 3, "is_polar": false, "nearest_neighbours_Å": {"Cu–Te": 2.59, "Mn–Te": 2.68}, "neighbours": {"Cu": "5 Te at 2.59 to 2.76 Å [CuTe₅ square pyramid]", "Mn": "6 Te at 2.68 to 2.75 Å [MnTe₆ octahedron, angles 82 to 98°]", "Te1": "2 Cu at 2.63 and 2.70 Å and 2 Mn at 2.73 Å", "Te2": "2 Cu at 2.64 and 2.76 Å and 2 Mn at 2.70 and 2.75 Å", "Te3": "1 Cu at 2.59 Å and 2 Mn at 2.68 and 2.75 Å"}, "shortest_distances_of_other_pairs_Å": {"Cu–Cu": 3.59, "Cu–Mn": 3.65, "Mn–Mn": 3.96}, "lowest_mixture_of_other_formulas": [{"formula": "CuMn2Te4", "space_group": "Fd-3m", "share_of_atoms": 0.7, "formation_energy_eV_per_atom": -0.382, "structure_is_by_analogy": true}, {"formula": "CuTe", "space_group": "C2/m", "share_of_atoms": 0.2, "formation_energy_eV_per_atom": -0.091, "structure_is_from": "our own calculations"}, {"formula": "Te", "share_of_atoms": 0.1}], "energy_above_that_mixture_meV_per_atom": 104}, "notes_on_the_results": {"notes": ["The crystal's relaxation began in space group R-3 with 10 atoms in the primitive cell, and didn't keep that symmetry.", "Through its 5 Te, Cu shares edges with 2 Cu and 1 Mn, and corners with 8 Mn. Through its 6 Te, Mn shares edges with 1 Cu and 3 Mn, and corners with 8 Cu.", "The CuTe in the mixture lies 12 meV per atom below a measured form, which is in space group Pmmn (COD 1526237)."]}, "run_times": {"relaxation_and_ground_state": ["The learned potential PET-OMat, first guess at the structure, which DFT may not use (10 atoms): 7 s on 4 vCPUs (AMD EPYC).", "r²SCAN single point, 8 runs (10 atoms, spin-polarised): from 26 s (50 k-points) to 57 s (5×5×5 k-mesh, light settings) on 4 vCPUs (Intel Xeon), summing to 5.1 min.", "r²SCAN single point, 26 runs (spin-polarised): from 7 s (10 atoms, 4×4×4 k-mesh, light settings) to 2.1 min (20 atoms, 196 k-points) on 16 vCPUs, summing to 15 min.", "r²SCAN relaxation, 6 runs (spin-polarised): from 33 s (10 atoms, 162 k-points, 7 steps) to 4.5 min (20 atoms, 96 k-points, 11 steps) on 16 vCPUs (Intel Xeon), summing to 13 min.", "r²SCAN single point with band energies (10 atoms, 392 k-points, bands at 484 k-points, spin-polarised): 2.1 min on 16 vCPUs (Intel Xeon).", "r²SCAN single point with density of states (10 atoms, 80 k-points, 640-point k-mesh for the density of states, spin-polarised): 41 s on 16 vCPUs (Intel Xeon).", "r²SCAN+SOC single point with density of states (10 atoms, 80 k-points, 640-point k-mesh for the density of states): 2.7 min on 16 vCPUs (Intel Xeon).", "Together these used 9.2 vCPU-hours."]}}